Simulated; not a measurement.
{"formula": "InGa2Ge", "space_group": "R-3m", "property": "electric field gradients and quadrupole couplings", "method": {"name": "r²SCAN", "program": "dft", "known_error": "In our tests on 74 crystals, 83 quadrupole couplings of various elements lay typically 10% from the measured ones, and within 25% four times in five, though small ones can be far off."}, "notes": ["The gradients are for atoms at rest. Vzz is the tensor's principal value of largest size. A coupling is the size of eQVzz/h, for the isotope's tabulated quadrupole moment Q (Stone, IAEA, INDC(NDS)-0833, 2021).", "Spin–orbit coupling is left out, which can move the gradients at and beside In. In our tests it moved some heavy elements' by next to nothing, and Bi's in Bi₂Se₃ by over half."], "caution": "Some of these results are doubtful; see the notes after them.", "values": {"sites": {"In": {"Vzz_1e21_V_per_m2": -2.18, "asymmetry": 0.0, "isotope": "115In", "quadrupole_coupling_size_MHz": 40.7, "highest_NQR_line_MHz": 6.78}, "Ga": {"Vzz_1e21_V_per_m2": 0.81, "asymmetry": 0.0, "Vzz_axis": "along c", "isotope": "69Ga", "quadrupole_coupling_size_MHz": 3.35, "highest_NQR_line_MHz": 1.67}, "Ge": {"Vzz_1e21_V_per_m2": 4.46, "asymmetry": 0.0, "isotope": "73Ge", "quadrupole_coupling_size_MHz": 21.1, "highest_NQR_line_MHz": 3.52}}}, "structure": {"cell": {"a": 3.898, "c": 19.579}, "sites": [["In", "3a", 0, 0, 0], ["Ga", "6c", 0, 0, 0.2348], ["Ge", "3b", 0, 0, 0.5]], "relaxed_in": "r²SCAN", "starting_structure": "a calculated one from the Alexandria database"}, "ground_state": {"method": "r²SCAN", "program": "dft", "energy_above_hull_meV_per_atom": 125, "magnetic_order": "none"}, "notes_on_the_results": {"notes": ["By Löwdin's projections, Ga's p orbital along the axis of Vzz holds 0.63 electrons, and the two across it 0.62 each on average. These counts move charge from anions to cations, so they compare only between sites with like neighbours, and to about 0.03 electron. In our tests an imbalance of under 0.2 electron followed the gradient poorly.", "At In and Ge, a coarser mesh of k-points may change the gradient by up to a quarter, or by 0.04 × 10²¹ V/m² where it is small.", "The remaining notes are on the crystal's structure and ground state.", "The crystal's relaxation moved far from the starting structure."]}, "run_times": {"this_property": ["r²SCAN single point with electric field gradients, 2 runs (4 atoms): 10 s (5,324 k-points) and 18 s (13,500 k-points) on 16 vCPUs (AMD EPYC).", "r²SCAN single point (4 atoms, 2,916 k-points): 19 s on 4 vCPUs (AMD EPYC).", "Together these used 8.7 vCPU-minutes."]}}